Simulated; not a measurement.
{"formula": "Ba5Bi2O10", "space_group": "Cc", "property": "point defect", "of": {"defect": "N on O's site", "site": ["O", "4a", 0.3157, 0.067, 0.1256]}, "method": {"name": "HSE06 supercell at one k-point, with the atoms held where r²SCAN left them after a search in PBEsol, and corrected for its size", "program": "VASP 6.6.1, with our DFT code for the band gap and the permittivities, and pydefect 0.10.1 for the correction"}, "notes": ["In such a compound of Bi, HSE06's gap may be too wide as well as too narrow, and the levels' depths err with it.", "The remaining notes are on the crystal's structure and ground state.", "The gap in r²SCAN is typically 20 to 30% too narrow, by our tests."], "caution": "Some of these results are doubtful; see the notes after them.", "values": {"host_band_gap_eV": 2.79, "stable_charges": [1, 0, -1], "transition_levels": [{"charges": "+1/0", "above_valence_band_eV": 1.07, "below_conduction_band_eV": 1.71}, {"charges": "0/-1", "above_valence_band_eV": 1.92, "below_conduction_band_eV": 0.87}]}, "structure": {"cell": {"a": 6.254, "b": 10.869, "c": 18.474, "beta": 88.55}, "sites": [["Ba", "4a", 0, 0.0088, 0], ["Ba", "4a", 0.0223, 0.0145, 0.7442], ["Ba", "4a", 0.0226, 0.3175, 0.8951], ["Ba", "4a", 0.0475, 0.3409, 0.3507], ["Ba", "4a", 0.505, 0.1685, 0.6235], ["Bi", "4a", 0.0241, 0.3473, 0.7042], ["Bi", "4a", 0.4951, 0.1716, 0.0416], ["O", "4a", 0.0899, 0.4811, 0.2439], ["O", "4a", 0.182, 0.2136, 0.4779], ["O", "4a", 0.2532, 0.3829, 0.6112], ["O", "4a", 0.2119, 0.2353, 0.0032], ["O", "4a", 0.2562, 0.2541, 0.7586], ["O", "4a", 0.2699, 0.1843, 0.2745], ["O", "4a", 0.3157, 0.067, 0.1256], ["O", "4a", 0.4463, 0.4184, 0.3729], ["O", "4a", 0.5182, 0.0174, 0.9781], ["O", "4a", 0.4655, 0.3077, 0.132]], "relaxed_in": "r²SCAN", "starting_structure": "a guess, made by putting other elements into another crystal's structure, and relaxing or resizing it with learned potentials"}, "ground_state": {"method": "r²SCAN", "program": "our DFT code", "energy_above_hull_meV_per_atom": 5, "magnetic_order": "none"}, "notes_on_the_results": {"notes": ["Charges from +1 to −1 were calculated, in a supercell of 102 atoms whose images lie 10.8 Å apart. There, at one mean-value k-point, away from Γ, VASP relaxed twelve defect structures with PBEsol, and then, with r²SCAN, the best at each charge that the defect held. A relaxation stops, often at its first step in the second functional, once it is predicted to gain under 4 meV more in the first or 8 meV in the second, and that gain is counted. One that runs out of steps may have up to 50 meV left. The size correction (after Kumagai and Oba) uses a static permittivity of 18 to 23 by axis. Of three sites it is on the one that is lowest at a charge of −1, by 0.47 and 1.74 eV in PBEsol. Its other charges were started only there, and on another site its levels may differ. Of the ten sites that O has, only three were calculated.", "VASP then ran HSE06 on four of the defect's structures and on the perfect cell, with the atoms held. Those are the states that were stable in r²SCAN or might become so, and the hybrid hasn't tested any other charge. The valence-band top is the perfect cell's highest level, moved by r²SCAN's step from its k-point to the true top, and the gap of 2.8 eV is HSE06's by our DFT code. These values leave out spin–orbit coupling, which widens the ground state's gap by 0.02 eV.", "As the Fermi level rises through the gap, the defect's charge goes from +1 to 0, then −1. (+1/0) lies 1.07 eV above the valence-band top and 1.71 eV below the conduction-band bottom. (0/−1) lies 1.92 eV above the valence-band top and 0.87 eV below the conduction-band bottom.", "Counting from the valence-band top, the study from r²SCAN's energies, in the same gap, has (+1/0) at 1.31 eV; (0/−1) at 1.57 eV.", "At a charge of −1, it has 2 Bi at 2.17 Å and 3 Ba at 2.94 to 3.03 Å, where O had 2 Bi at 2.20 Å and 3 Ba at 2.82 to 3.15 Å. At a charge of 0, with one unpaired electron and 72% of the atoms' spin on one N and one O, it has 1 O at 1.28 Å and 1 Bi at 2.32 Å, where O had 2 Bi at 2.20 Å and 3 Ba at 2.82 to 3.15 Å (of which 3 Ba are now 5.24 to 5.44 Å away and 1 Bi is now 2.81 Å away), and lies 3.1 Å off the site, and one O atom has moved 1.3 Å away from the defect's site. At a charge of +1, it has 1 O at 1.29 Å and 1 Bi at 2.37 Å, where O had 2 Bi at 2.20 Å and 3 Ba at 2.82 to 3.15 Å (of which 3 Ba are now 5.14 to 5.39 Å away and 1 Bi is now 2.42 Å away), and lies 2.9 Å off the site, and one O atom has moved 1.3 Å away from the defect's site.", "At a charge of +1, HSE06 leaves a force of 1.7 eV/Å, net of any in the perfect cell, on an atom, so that state might gain up to some tenths of an eV by relaxing.", "At a charge of 0 and +1 it has moved so far that it is really an interstitial beside a vacancy. Only the nearest neighbours are listed, so longer bonds may be left out.", "The remaining notes are on the crystal's structure and ground state.", "The crystal's relaxation moved far from the starting structure."], "on_the_method": {"known_error": "Only two deep acceptors' levels were checked, which were 0.06 and 0.13 eV deeper than measured."}}, "run_times": {"this_property": ["Our DFT code, r²SCAN single point (34 atoms, 16 k-points): 43 s on 4 vCPUs (Intel Xeon).", "Our DFT code, HSE06 single point with band energies (34 atoms, 16 k-points, bands at 1 k-point): 4.3 min on 32 vCPUs (Intel Xeon).", "Our DFT code, r²SCAN single point with band energies (34 atoms, 30 k-points, bands at 4 k-points): 26 s on 16 vCPUs (Intel Xeon).", "Our DFT code, r²SCAN DFPT Γ-point phonons, permittivity and Born charges with their ground state (34 atoms, 30 k-points, further k-points of its own for the field's response): 3.1 min on 16 vCPUs (AMD EPYC).", "pydefect, finite-size charge corrections, 20 runs: 2 to 7 s each on 4 vCPUs, summing to 64 s.", "Its runs, timed or not, include those on the perfect crystal, and the semilocal search for the defect's structures."]}}